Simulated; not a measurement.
{"property": "hyperfine couplings of a paramagnetic defect, as ESR and ENDOR would see them", "host": "β-Ga₂O₃", "formula": "Ga2O3", "defect": "Mo on a site of Ga", "symbol": "Mo_Ga", "charge": 1, "spin_S": "1", "lies_on": "site 2 of Ga's 2 kinds (6 O at a mean 2.00 Å in the crystal)", "method": "Every coupling is calculated by DFT, and not measured, in the plane-wave PAW program VASP 6.6.1 (a patched build), with the tensors as in Szász, Hornos, Marsman and Gali (Phys. Rev. B 88, 075202). Each is under its method's name: the screened hybrid HSE06; DD-PBE0, an unscreened hybrid with a share of 1/ε∞ = 0.265 of exact exchange (with ε∞ from r²SCAN in our DFT code); the meta-GGA r²SCAN; or the GGA PBEsol. With less exact exchange a trapped carrier tends to spread further. The cell has 170 sites, on r²SCAN's lattice from our DFT code, with the Γ point alone, a cutoff of 405 eV and the PAW files Ga_d_GW, Mo_sv_GW and O. The starting structure and the spin came from an earlier search over sites, shapes and spins, in r²SCAN and HSE06 in our DFT code. HSE06 relaxed it at that spin, aiming at forces under 0.05 eV/Å. Each method was then made self-consistent at that one structure and spin, from HSE06's orbitals. The contact term includes VASP's perturbative term for the core's polarisation at Mo and O, which VASP finds with a GGA's potential in every method. It leaves out the frozen core's polarisation at Ga. No zero-field splitting is given, since this method can't give one for spins on heavier atoms or on separate anions. The calculation is scalar-relativistic, with no spin–orbit coupling, and so has no g shift and no orbital term. It has no vibrations either. Nuclear spins, moments and abundances are from EasySpin's table, after Stone (IAEA INDC(NDS)-0658 and 0650).", "lab_check": "For transition-metal guests' own nuclei, the method missed its check against 28 measured couplings: HSE06's median error in a coupling's size was 39%, with 8 within 30%. DD-PBE0's was 39%, r²SCAN's 51% and PBEsol's 48%. Even the 16 d³ and d⁵ ions of V to Fe, which have little orbital moment, were all too small in size in HSE06, by 30 to 57%. The 5 d⁷ and d⁸ ions of Co, Ni and Cu, whose orbital term is left out, were all too large, by 15 to 216%. For nuclei other than transition-metal guests' own, the method passed its check against 73 measured couplings of 45 centres: HSE06's median error in a coupling's size was 7%, with 65 within 30%. DD-PBE0's was 7%, r²SCAN's 10% and PBEsol's 19%. HSE06's median error in 16 measured quadrupole couplings' sizes was 8%, and 58 of 71 centres had the point group of their source's model. Signs weren't checked, and many of the measured values were read from abstracts or from others' tables. Another 8 measured centres have no finished calculation.", "known_error": "In tests in HSE06 on a few centres, the largest coupling of the atom with the most spin changed by up to 7% in a cell twice as large (5 centres, in SiC, AlN, Si₃N₄ and HfO₂), by up to 3% with a higher cutoff and finer grids (9 centres), and by under 1% when relaxed further (10). In the first two of those tests, weaker couplings changed by up to 11% and 6%. All of those were at the Γ point. For five more centres in smaller cells of InGaZnO₄, In₂O₃ and ZnO, three of them at a mean-value point, the higher cutoff and finer grids changed none by over 4%. In narrower gaps the spin reaches further, and the errors are larger: for Se⁺ in Si, in PBEsol, 512 sites on a mesh changed the nearest Si's coupling by about 20%, and a weaker one by over a factor of two. Each PAW file was tested on a few small radicals or free ions, against all-electron X2C in PySCF in the same functional, with the coupling's operator by our own code. Each isotope below has VASP's error in a for the worst test with s-like spin, and for the worst with pure p or d spin, whose a comes from polarisation alone, where there was such a test. Those errors are percentages of the all-electron HSE06 value, and a positive one lies on the side away from zero. With p or d spin, much of r²SCAN's and PBEsol's difference from HSE06 in a is this error in the core's treatment, so b and the atoms' spins compare the functionals more fairly. The field gradients weren't tested in that way. Quadrupole couplings of B, Zn, Ga, Ge and In may be somewhat off. Searching 61 defects again, with three times the random moves, found a lower state at 7 of their 183 stable charges (4%).", "definitions": "Couplings are for H = S·A·I, with the state's whole spin S, and include the sign of the isotope's magnetic moment. The isotropic part a is the contact term. The axial part b is half of the dipolar principal value of largest size, so an axial tensor has a + 2b along its axis and a − b across it. At g = 2, 28.0 MHz splits a line by 1 mT. Vzz is the electric field gradient's principal value of largest size, and η is |Vxx − Vyy|/|Vzz|. In the methods other than HSE06, b and Vzz are from the principal values whose axes lie nearest to HSE06's. An atom's spin is the net spin, in electrons, of all the space that is nearer to it than to any other atom, so a vacancy's is shared among its neighbours. The parts by angular momentum are those within its PAW sphere, which misses much of a diffuse orbital and can take in some of a neighbour's. Places are in Å from the defect's middle. They and the axes are in the Cartesian frame of the primitive cell below. A small v is a vacancy.", "notes": ["Spin lies in the d shell of Mo. Except in high-spin d⁵ and octahedral d³, the missing orbital term can change its couplings by up to a factor of three, or even their sign."], "structure_in_HSE06": {"in_words": "One Mo lies on a 6-fold site of Ga, with 6 O at 1.94 to 2.11 Å.", "atoms_as_element_x_y_z_spin": ["Mo 0.00 0.00 0.00 1.62", "O 0.32 -1.50 -1.18 0.04", "O -1.94 0.04 -0.35 0.04", "O 1.92 0.01 0.65 0.03", "O 0.35 1.60 -1.21 0.09", "O -0.16 1.55 1.39 0.03", "O -0.15 -1.55 1.42 0.05"]}, "spin_on_all_atoms_by_element": {"HSE06": {"Ga": 0.05, "Mo": 1.62, "O": 0.32}, "DD-PBE0": {"Ga": 0.05, "Mo": 1.63, "O": 0.32}, "r²SCAN": {"Ga": 0.07, "Mo": 1.6, "O": 0.34}, "PBEsol": {"Ga": 0.08, "Mo": 1.53, "O": 0.39}}, "isotopes": {"⁹⁵Mo": {"I": "5/2", "γ/2π_MHz/T": -2.788, "Q_barn": -0.022, "natural_abundance_percent": 15.92, "tests_on_radicals": {"with pure d spin": {"all_electron_a_in_HSE06_MHz": 182, "VASP's_error_percent": {"HSE06": -7, "r²SCAN": -14, "PBEsol": -7}}}}, "⁶⁹Ga": {"I": "3/2", "γ/2π_MHz/T": 10.248, "Q_barn": 0.171, "natural_abundance_percent": 60.108, "tests_on_radicals": {"with s-like spin": {"all_electron_a_in_HSE06_MHz": 1783, "VASP's_error_percent": {"HSE06": -1, "r²SCAN": -3, "PBEsol": 0}}, "with pure p spin": {"all_electron_a_in_HSE06_MHz": -310, "VASP's_error_percent": {"HSE06": 22, "r²SCAN": 31, "PBEsol": 5}}, "VASP's_error_in_b_in_HSE06_percent": -2}}, "¹⁷O": {"I": "5/2", "γ/2π_MHz/T": -5.774, "Q_barn": -0.0256, "natural_abundance_percent": 0.038, "tests_on_radicals": {"with s-like spin": {"all_electron_a_in_HSE06_MHz": -275, "VASP's_error_percent": {"HSE06": 3, "r²SCAN": 15, "PBEsol": 6}}, "with pure p spin": {"all_electron_a_in_HSE06_MHz": -58.8, "VASP's_error_percent": {"HSE06": 5, "r²SCAN": 69, "PBEsol": 19}}, "VASP's_error_in_b_in_HSE06_percent": 2}}}, "about_the_shells": "No symmetry was imposed on the runs. The approximate point group has those of the crystal's operations that keep the nearby atoms within 0.07 Å (0.2 Å in a flexible network, if its bonds match), and the main spins and their couplings within 15%, in HSE06 or on a mesh if one was run. Spins and tensors are averaged over it, since the supercell and its k-point often have less symmetry than the defect. Where they split like nuclei by more than that, the group found is too low. A shell is the nuclei of one element that lie about as far from the defect's middle and whose principal values match within about 5% of the largest, by symmetry or by chance. Its values are their mean, and its place, neighbours and axis are those of one of them. Only the defect's own atoms, those with the most spin and the most strongly coupled are given, and none that lies nearly as close to the defect's image in the next cell. The values are for one frozen structure, whose spin can be gathered on fewer atoms than ESR finds. A real centre that hops or tunnels between like distortions shows their average, and one on another of the host's sites may differ.", "approximate_point_group": "C1", "shells": [{"nucleus": "⁹⁵Mo", "count": 1, "role": "the defect's own and the one with the most spin in HSE06", "place_Å": "0.00 0.00 0.00", "neighbours": "6 O at 1.94 to 2.11 Å", "spin_on_each_atom": {"HSE06": 1.624, "DD-PBE0": 1.627, "r²SCAN": 1.601, "PBEsol": 1.529}, "spin_in_its_sphere_in_HSE06": {"s": 0.007, "p": -0.001, "d": 1.498, "f": 0.002}, "isotropic_a_MHz": {"HSE06": 83.9, "DD-PBE0": 88.8, "r²SCAN": 78.7, "PBEsol": 55.2}, "core's_part_of_a_in_HSE06_MHz": 18.2, "axial_b_MHz": {"HSE06": -16.6, "DD-PBE0": -16.7, "r²SCAN": -15.1, "PBEsol": -15.5}, "principal_values_in_HSE06_MHz": [101, 100.0, 50.8], "axis_of_b_in_HSE06": "0.08 0.78 -0.62", "quadrupole_coupling_eQVzz/h_MHz": {"HSE06": 6.96, "DD-PBE0": 6.97, "r²SCAN": 6.49, "PBEsol": 6.49}, "η_in_HSE06": 0.53}, {"nucleus": "⁶⁹Ga", "count": 1, "place_Å": "0.01 -3.09 0.03", "from_the_nearest_atom_with_the_most_spin_Å": 3.09, "neighbours": "6 O at 1.92 to 2.08 Å", "spin_on_each_atom": {"HSE06": 0.011, "DD-PBE0": 0.01, "r²SCAN": 0.012, "PBEsol": 0.015}, "spin_in_its_sphere_in_HSE06": {"s": 0.008, "p": 0.004, "d": 0.001}, "isotropic_a_MHz": {"HSE06": 74.4, "DD-PBE0": 72.7, "r²SCAN": 93.5, "PBEsol": 120}, "axial_b_MHz": {"HSE06": 1.63, "DD-PBE0": 1.63, "r²SCAN": 1.63, "PBEsol": 1.81}, "principal_values_in_HSE06_MHz": [77.6, 72.9, 72.6], "axis_of_b_in_HSE06": "0.07 0.99 -0.12", "quadrupole_coupling_eQVzz/h_MHz": {"HSE06": 12.7, "DD-PBE0": 12.8, "r²SCAN": 12.2, "PBEsol": 12.2}, "η_in_HSE06": 0.23}, {"nucleus": "⁶⁹Ga", "count": 1, "place_Å": "0.01 3.12 -0.02", "from_the_nearest_atom_with_the_most_spin_Å": 3.12, "neighbours": "6 O at 1.92 to 2.12 Å", "spin_on_each_atom": {"HSE06": 0.009, "DD-PBE0": 0.008, "r²SCAN": 0.01, "PBEsol": 0.013}, "spin_in_its_sphere_in_HSE06": {"s": 0.007, "p": 0.003, "d": 0.001}, "isotropic_a_MHz": {"HSE06": 65.2, "DD-PBE0": 63.7, "r²SCAN": 81.8, "PBEsol": 107}, "axial_b_MHz": {"HSE06": 1.39, "DD-PBE0": 1.39, "r²SCAN": 1.37, "PBEsol": 1.51}, "principal_values_in_HSE06_MHz": [67.9, 63.9, 63.7], "axis_of_b_in_HSE06": "-0.03 1.00 0.03", "quadrupole_coupling_eQVzz/h_MHz": {"HSE06": 10.1, "DD-PBE0": 10.1, "r²SCAN": 9.61, "PBEsol": 9.5}, "η_in_HSE06": 0.16}, {"nucleus": "⁶⁹Ga", "count": 1, "place_Å": "1.77 -1.53 2.12", "from_the_nearest_atom_with_the_most_spin_Å": 3.16, "neighbours": "6 O at 1.92 to 2.13 Å", "spin_on_each_atom": {"HSE06": 0.007, "DD-PBE0": 0.006, "r²SCAN": 0.008, "PBEsol": 0.011}, "spin_in_its_sphere_in_HSE06": {"s": 0.005, "p": 0.002}, "isotropic_a_MHz": {"HSE06": 47.3, "DD-PBE0": 46.2, "r²SCAN": 61.1, "PBEsol": 83.9}, "axial_b_MHz": {"HSE06": 1.24, "DD-PBE0": 1.24, "r²SCAN": 1.24, "PBEsol": 1.38}, "principal_values_in_HSE06_MHz": [49.8, 46.1, 46.1], "axis_of_b_in_HSE06": "0.53 -0.44 0.73", "quadrupole_coupling_eQVzz/h_MHz": {"HSE06": 12.2, "DD-PBE0": 12.2, "r²SCAN": 11.7, "PBEsol": 11.6}, "η_in_HSE06": 0.39}, {"nucleus": "⁶⁹Ga", "count": 1, "place_Å": "-0.11 -1.50 -3.01", "from_the_nearest_atom_with_the_most_spin_Å": 3.36, "neighbours": "4 O at 1.82 to 1.87 Å", "spin_on_each_atom": {"HSE06": 0.006, "DD-PBE0": 0.006, "r²SCAN": 0.007, "PBEsol": 0.008}, "spin_in_its_sphere_in_HSE06": {"s": 0.004, "p": 0.004, "d": 0.001}, "isotropic_a_MHz": {"HSE06": 34.8, "DD-PBE0": 34.0, "r²SCAN": 42.8, "PBEsol": 45.5}, "axial_b_MHz": {"HSE06": 1.71, "DD-PBE0": 1.7, "r²SCAN": 1.78, "PBEsol": 1.94}, "principal_values_in_HSE06_MHz": [38.2, 33.2, 32.9], "axis_of_b_in_HSE06": "0.35 0.11 0.93", "quadrupole_coupling_eQVzz/h_MHz": {"HSE06": 19.7, "DD-PBE0": 19.7, "r²SCAN": 19.2, "PBEsol": 19.2}, "η_in_HSE06": 0.1}, {"nucleus": "⁶⁹Ga", "count": 1, "place_Å": "-0.11 1.57 -2.99", "from_the_nearest_atom_with_the_most_spin_Å": 3.38, "neighbours": "4 O at 1.83 to 1.85 Å", "spin_on_each_atom": {"HSE06": 0.006, "DD-PBE0": 0.006, "r²SCAN": 0.007, "PBEsol": 0.008}, "spin_in_its_sphere_in_HSE06": {"s": 0.003, "p": 0.003, "d": 0.001}, "isotropic_a_MHz": {"HSE06": 29.7, "DD-PBE0": 29.1, "r²SCAN": 36.8, "PBEsol": 43.6}, "axial_b_MHz": {"HSE06": 1.5, "DD-PBE0": 1.49, "r²SCAN": 1.55, "PBEsol": 1.67}, "principal_values_in_HSE06_MHz": [32.7, 28.3, 28.1], "axis_of_b_in_HSE06": "0.16 -0.04 0.99", "quadrupole_coupling_eQVzz/h_MHz": {"HSE06": 15.1, "DD-PBE0": 15.2, "r²SCAN": 14.9, "PBEsol": 15.0}, "η_in_HSE06": 0.39}, {"nucleus": "⁶⁹Ga", "count": 1, "place_Å": "-2.94 1.59 -0.65", "from_the_nearest_atom_with_the_most_spin_Å": 3.4, "neighbours": "4 O at 1.82 to 1.87 Å", "spin_on_each_atom": {"HSE06": 0.005, "DD-PBE0": 0.005, "r²SCAN": 0.006, "PBEsol": 0.008}, "spin_in_its_sphere_in_HSE06": {"s": 0.003, "p": 0.004, "d": 0.001}, "isotropic_a_MHz": {"HSE06": 25.4, "DD-PBE0": 24.6, "r²SCAN": 33.7, "PBEsol": 46.7}, "axial_b_MHz": {"HSE06": 1.59, "DD-PBE0": 1.59, "r²SCAN": 1.68, "PBEsol": 1.82}, "principal_values_in_HSE06_MHz": [28.6, 23.9, 23.7], "axis_of_b_in_HSE06": "-0.67 0.74 -0.03", "quadrupole_coupling_eQVzz/h_MHz": {"HSE06": -22.7, "DD-PBE0": -22.8, "r²SCAN": -22.2, "PBEsol": -22.2}, "η_in_HSE06": 0.91}, {"nucleus": "¹⁷O", "count": 1, "place_Å": "0.35 1.60 -1.21", "from_the_nearest_atom_with_the_most_spin_Å": 2.03, "neighbours": "2 Ga at 1.84 to 1.96 Å and 1 Mo at 2.03 Å", "spin_on_each_atom": {"HSE06": 0.092, "DD-PBE0": 0.092, "r²SCAN": 0.099, "PBEsol": 0.105}, "spin_in_its_sphere_in_HSE06": {"s": 0.001, "p": 0.041}, "isotropic_a_MHz": {"HSE06": -1.94, "DD-PBE0": -2.03, "r²SCAN": -7.17, "PBEsol": -1.64}, "core's_part_of_a_in_HSE06_MHz": 3.8, "axial_b_MHz": {"HSE06": -3.78, "DD-PBE0": -3.75, "r²SCAN": -3.71, "PBEsol": -4.06}, "principal_values_in_HSE06_MHz": [-9.5, 4.96, -1.28], "quadrupole_coupling_eQVzz/h_MHz": {"HSE06": 4.74, "DD-PBE0": 4.73, "r²SCAN": 4.53, "PBEsol": 4.44}, "η_in_HSE06": 0.49}], "agreement_between_methods": {"about": "Each is against HSE06. The overlap is 1 − Σ|s − s′|/Σ(|s| + |s′|) over all atoms, and is 1 where their spins are the same. The counts and the mean are over the shells above that have a principal value of 5 MHz or more in HSE06, and the mean is of the changes' sizes, in the principal value whose axis lies nearest to that of HSE06's largest. DD-PBE0 has nearly HSE06's share of exact exchange in this host, so their agreement is little test.", "DD-PBE0": {"overlap_of_the_atoms'_spins": 1.0, "shells_with_the_same_sign_of_a": "8 of 8", "same_strongest_shell": true, "mean_change_in_the_largest_principal_value_percent": 2}, "r²SCAN": {"overlap_of_the_atoms'_spins": 0.99, "shells_with_the_same_sign_of_a": "8 of 8", "same_strongest_shell": false, "mean_change_in_the_largest_principal_value_percent": 26}, "PBEsol": {"overlap_of_the_atoms'_spins": 0.95, "shells_with_the_same_sign_of_a": "8 of 8", "same_strongest_shell": false, "mean_change_in_the_largest_principal_value_percent": 47}}, "host_crystal": {"space_group": "C2/m", "primitive_cell_Å": ["0.0000 3.0398 0.0000", "-1.3888 0.0000 5.6410", "6.1283 -1.5199 0.0022"], "supercell_matrix": [[-2, -2, -1], [-4, 1, 0], [1, -1, -2]], "nearest_image_Å": 12.6}, "run_times": ["a rough start in PBEsol or PBEsol+U, an HSE06 relaxation, and the couplings in HSE06 and then in the three other methods, in VASP (170 atoms): 9,972 s on 32 vCPUs (AMD EPYC)."]}